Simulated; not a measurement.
{"formula": "LaHfF7", "space_group": "P2_1", "property": "electric field gradients and quadrupole couplings", "method": {"name": "r²SCAN", "program": "dft", "known_error": "In our tests on 74 crystals, 83 quadrupole couplings of various elements lay typically 10% from the measured ones, and within 25% four times in five, though small ones can be far off."}, "notes": ["The gradients are for atoms at rest. Vzz is the tensor's principal value of largest size. A coupling is the size of eQVzz/h, for the isotope's tabulated quadrupole moment Q (Stone, IAEA, INDC(NDS)-0833, 2021). A site's number counts its element's sites in the structure's order.", "Spin–orbit coupling is left out, which can move the gradients at and beside Hf. In our tests it moved some heavy elements' by next to nothing, and Bi's in Bi₂Se₃ by over half.", "The remaining notes are on the crystal's structure and ground state.", "The gap of a halide in r²SCAN is typically 25 to 35% too narrow, by our tests."], "caution": "Some of these results are doubtful; see the notes after them.", "values": {"sites": {"La": {"Vzz_1e21_V_per_m2": -7.12, "asymmetry": 0.94, "Vzz_axis": "at 33° to its shortest bond (to F)", "isotope": "139La", "quadrupole_coupling_size_MHz": 35.5, "highest_NQR_line_MHz": 6.87}, "Hf": {"Vzz_1e21_V_per_m2": 3.28, "asymmetry": 0.71, "isotope": "177Hf", "quadrupole_coupling_size_MHz": 268, "highest_NQR_line_MHz": 54.2}, "F1": {"Vzz_1e21_V_per_m2": 4.89, "asymmetry": 0.31}, "F2": {"Vzz_1e21_V_per_m2": 3.59, "asymmetry": 0.72}, "F3": {"Vzz_1e21_V_per_m2": 5.11, "asymmetry": 0.18}, "F4": {"Vzz_1e21_V_per_m2": 5.24, "asymmetry": 0.07}, "F5": {"Vzz_1e21_V_per_m2": 4.67, "asymmetry": 0.1}, "F6": {"Vzz_1e21_V_per_m2": 5.2, "asymmetry": 0.12}, "F7": {"Vzz_1e21_V_per_m2": 5.25, "asymmetry": 0.18}}}, "structure": {"cell": {"a": 6.344, "b": 5.887, "c": 8.525, "beta": 102.42}, "sites": [["La", "2a", 0.159, 0, 0.1879], ["Hf", "2a", 0.3097, 0.0101, 0.7233], ["F", "2a", 0.0704, 0.7851, 0.7126], ["F", "2a", 0.063, 0.6757, 0.0294], ["F", "2a", 0.1035, 0.2719, 0.7071], ["F", "2a", 0.2638, 0.0006, 0.4841], ["F", "2a", 0.3539, 0.0195, 0.9629], ["F", "2a", 0.4584, 0.7428, 0.2702], ["F", "2a", 0.459, 0.2719, 0.257]], "relaxed_in": "r²SCAN", "starting_structure": "a calculated one from the Materials Project"}, "ground_state": {"method": "r²SCAN", "program": "dft", "energy_above_hull_meV_per_atom": 27, "magnetic_order": "none"}, "notes_on_the_results": {"notes": ["Where the asymmetry is near 1, Vzz's sign and axis say little."]}, "run_times": {"this_property": ["r²SCAN single point with electric field gradients (18 atoms, 120 k-points): 15 s on 16 vCPUs (AMD EPYC)."]}}